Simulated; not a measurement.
{"formula": "Sr3In8Sn3", "space_group": "Immm", "property": "optical response and colour of a metal", "method": {"name": "r²SCAN", "program": "dft", "known_error": "In our tests on 21 metals, its reflectance near 633 nm missed the measured one by 4 percentage points in the median, but by 19 to 28 in copper, TiN and AuAl₂, and in an earlier test by 38 in VN."}, "notes": ["The spectrum is that of independent particles, without local fields or spin–orbit coupling. The free electrons' damping isn't calculated, but taken as 0.1 eV. The transitions between bands are smeared by 0.1 eV, and their lifetimes, which would smooth peaks and dips, are left out.", "A reflectance is a flat surface's at normal incidence, and the colour is that of its mirror reflection in daylight. They and ε are means over polarisations. The film is free-standing and has that mean ε, and the sunlight is AM1.5G. The sphere is far smaller than the wavelength, and a value for a range is a mean over photon energy. The dip is the lowest clear local minimum from 390 to 750 nm, and its place is only rough.", "The lowest plasmon is taken as the first energy at which ε₁ rises through zero with an ε₂ under 2, or under 5 if that zero is sharp. The strongest peak of energy loss can lie far higher. Over 8 eV ε₁ often grazes zero, so the plasmon can be many eV wide, and another zero could have counted. Its energy hasn't been tested against measurement.", "The remaining notes are on the crystal's structure and ground state.", "r²SCAN puts grey tin, the reference for Sn, about 0.1 eV per atom too far below white tin, the metal (against the real difference in Mehl et al., arXiv:2010.07168). So a metal's formation energy can be about 0.1 eV too high for each Sn atom, as our fit to measured intermetallics also finds, with a wide scatter. That changes its energy above the hull only where elemental Sn is a competing phase."], "structure": {"cell": {"a": 4.951, "b": 11.345, "c": 14.449}, "sites": [["Sr", "2a", 0, 0, 0], ["Sr", "4i", 0, 0, 0.3164], ["In", "8l", 0, 0.2715, 0.1482], ["In", "8l", 0, 0.3744, 0.3383], ["Sn", "2d", 0.5, 0, 0.5], ["Sn", "4h", 0, 0.207, 0.5]], "relaxed_in": "r²SCAN", "starting_structure": "a calculated one from the Alexandria database"}, "values": {"unscreened_plasma_energy_of_free_electrons_eV": 3.67, "least_unscreened_plasma_energy_over_polarisations_eV": 3.14, "polarisation_of_plasmon_and_onset": "along a", "lowest_plasmon_eV": 11.23, "interband_onset_eV": null, "reflectance_percent": {"450 nm": 69, "550 nm": 67, "633 nm": 65, "650 nm": 65}, "permittivity_at_633_nm": {"ε1": -8.7, "ε2": 27}, "dip_in_reflectance": {"wavelength_nm": 630, "reflectance_percent": 65}, "interband_ε2": {"0.5 eV": 101, "0.75 eV": 80, "1 eV": 48, "1.25 eV": 37, "1.5 eV": 36, "2 eV": 27, "3 eV": 12, "5 eV": 3.4}, "plasmonic_quality_−ε1/ε2_at_633_nm": 0.32, "colour_CIELAB": {"L*": 85, "a*": -1, "b*": -2, "C*": 2}, "sunlight_absorbed_by_an_opaque_piece_percent": 31, "daylight_through_a_10_nm_film_percent": 16, "width_of_hyperbolic_range_eV": 0.0, "absorption_of_a_small_sphere_in_water_um2_per_um3": {"400 to 700 nm": 11, "700 to 1350 nm": 3.6}, "mean_interband_ε2_from_800_to_2500_nm": 57}, "ground_state": {"method": "r²SCAN", "program": "dft", "energy_above_hull_meV_per_atom": 42, "magnetic_order": "none"}, "notes_on_the_results": {"notes": ["The free electrons' plasma energy is 3.67 eV (4.2 along a, 3.1 along b and 3.6 along c). The plasmon is given for light polarised along a, where the crystal conducts best. With the transitions between bands, the lowest plasmon lies at 11.23 eV, where that polarisation's ε₁ rises through zero and ε₂, with the free electrons' part, is 0.20.", "For light polarised along a, the ε₂ of the transitions between bands is already over 1 at 0.3 eV, the lowest energy that is looked at, so no onset is given. A clear window, in which it stays under 1 just above the plasmon, is looked for only where the plasmon lies under 5 eV.", "At 633 nm, depending on the polarisation, it reflects 66% along a, 65% along b and 64% along c, a contrast of 2 points.", "The absorption of a small sphere of it in water has no strong, clear peak between 0.5 and 5 eV, but rises to 125 μm² per μm³ by 5 eV. The sphere's plasmon needs ε₁ near −3.5 and a small ε₂.", "From 1.10 eV to 1.47 eV, ε₁ is negative for one polarisation and positive for another. But to count as hyperbolic it has to be larger in size than ε₂ in both, and no such range is 0.05 eV wide. Within that stretch it comes nearest at 1.32 eV, where ε is −20 + 32i along a, 7.0 + 41i along b and −14 + 37i along c."]}, "run_times": {"this_property": ["r²SCAN single point with independent-particle optics (14 atoms, 135 k-points, 214 bands, k·p interpolation between the k-points): 3.4 min on 4 vCPUs (AMD EPYC)."]}}